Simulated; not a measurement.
{"property": "core-level binding energies and their shifts (XPS)", "surface": "α-cristobalite SiO₂(101) with 2.4 OSiMe₃ and 2.4 OH per nm²", "species": "CF3COOH (trifluoroacetic acid), after a reaction on the surface. It has become C3H4F3O2 (with CH3 from the slab, bonded to the surface's Si). Within the slab 1 Si–C bond opened.", "structure_from": "r²SCAN+rVV10 in our DFT code relaxed it, after a search with a learned potential. That search was for the whole adsorbate and met this product on the way, so other products may lie lower, and the barrier to it wasn't calculated. In that functional it lies at -1.72 eV from the clean slab and the free adsorbate.", "series": ["Core levels of the products of the adsorption of the carboxylic acids, RCOOH, on α-cristobalite SiO₂(101) with 2.4 OSiMe₃ and 2.4 OH per nm², changing the group R", "Core levels of the products of the adsorption of CF3COOH on the metals, nitrides and oxides that meet in selective deposition, changing the surface"], "slab": "The slab was cut from the bulk crystal, with two sheets of tetrahedra. Its lowest layers are held at the bulk's places, and their cut bonds are capped with H. Its top was annealed with the learned potential PET-MAD-S 1.6, and r²SCAN+rVV10 then chose among several forms. SiMe₃ took the place of H in half of the silanols. Here its cell has 66 O, 36 Si, 49 H, 14 C and 3 F in all, on 1.63 nm², which makes 0.61 of the added species per nm². The groups are crowded, and this is one of several ways to place them.", "definition": "A binding energy is the energy that takes one electron out of that atom's core shell, with the other electrons relaxed and the nuclei held, as in the main line of an X-ray photoelectron spectrum (XPS). It counts from the clean face's vacuum level, with the substrate's own lines held where they are on the clean face, as spectra are aligned in practice. A measured spectrum counts from the sample's Fermi level, and so lies several eV lower, so it's the distances between the lines here, the substrate's included, that compare with one. A shift is this line less the other, so that a positive one is a higher binding energy. Its initial-state part is the change in the depth of the shell's Kohn–Sham level without a hole, and its final-state part is the rest, which is negative where the hole is better screened. Satellites, multiplets and vibrations are left out.", "method": "Plane-wave PAW DFT in VASP 6.6.1, in r²SCAN, HSE06 and PBEsol, all on that one structure, with a cutoff of 450 eV, real-space projectors, Gaussian smearing of 0.05 eV, the Γ point, and the Coulomb kernel cut off across the vacuum. The PAW files are O, Si_GW, H, C and F. Each energy is the difference of two self-consistent total energies, with and without the hole (ΔSCF). The hole is spherical and has no spin, and the rest of the core is frozen. The runs have no spin. The electron leaves the slab. Our own classical correction turns the thin slab, with a hole in every cell, into a thick solid with one hole. It treats the hole as a charge in a layered dielectric (after Komsa and Pasquarello, Phys. Rev. Lett. 110, 095505, 2013), whose permittivity is the slab's own answer to a field in r²SCAN. With a hole the bands' fillings are held, with few or no empty bands, so VASP's warnings of too few bands and of their order are expected. The energy is minimised until a step gains under 3 meV, or for at most 16 steps (twice, if those still gain over 30), in PBEsol from the ground state's orbitals, and then in each other functional from the last one's. That aims at the state which grows out of the ground state, though where the hole pulls an empty level down, electrons can drift into it. Charges are Bader's, from critic2, and count the hole's own. They're only a rough guide to a shift, since a hole makes its atom's basin swell, and the border between two atoms of one element moves easily. So a species' gain of Bader electrons overstates what the hole draws from the slab, most of all where its atom is bonded to the surface. A bond here is a distance within about 0.4 Å of the sum of two covalent radii.", "scale": "The calculation gives only differences, so each functional is made to match one measured line of each element, which no shift depends on: O 1s at 539.9 eV in H2O gas (as given by Ozaki et al., 2016); C 1s at 290.84 eV in CH4 gas (as given by Wang and Chong, 2025); F 1s at 694.31 eV in HF gas (as given by Beach, 1985); Si 2p3/2 at 107.1 eV in SiH4 gas (our estimate from the 107.3 eV that Ozaki et al., 2016 give for Si 2p, which we take for the doublet's centre).", "known_errors": "Our lab check was on OH, water and small molecules on oxides, half of them on TiO₂. r²SCAN missed 14 measured shifts between two lines of one element in one sample by 0.30 eV on average, or 11% of their mean size (HSE06 by 0.31 eV and PBEsol by 0.29 eV), and by 1.1 at most, and had the right sign in 14 of the 14 of 0.2 eV or more. It missed 4 distances between lines of unlike elements by 0.34 eV on average, or 0.16% (HSE06 by 0.26 eV and PBEsol by 0.53 eV), and by 0.5 at most. That met our own marks. It had no case like this one, with such a species on this sort of substrate, so these values' errors may be larger. On the molecules by which we chose the PAW files, r²SCAN's shifts differed on average from those of all-electron PySCF, whose whole core relaxes, by 0.03 eV for O (2%; 8 molecules; 0.05 eV in the final-state part alone), 0.05 eV for C (1%; 10 molecules; 0.03 eV in the final-state part alone), 0.03 eV for F (3%; 8 molecules; 0.01 eV in the final-state part alone) and 0.18 eV for Si (7%; 6 molecules; 0.11 eV in the final-state part alone). In tests on a few insulators and semiconductors, a line moved by 0.03 eV on average and 0.16 at most with the holes twice as far apart, at the same coverage (21 holes, in PBEsol); by 0.03 eV on average and 0.10 at most with a thicker slab (9 holes, in PBEsol); by 0.01 eV on average and 0.08 at most with a finer k-mesh (15 holes, in PBEsol); by 0.03 eV on average and 0.13 at most with a cutoff of 600 eV and exact projectors (9 holes, in r²SCAN). Between our thin slabs of one compound, the distance of the substrate's own lines from each other varies by up to about 0.4 eV (0.7 in SrTiO₃). No shift of a surface species from a free molecule was checked against measurements, and such a one also has the error of the face's vacuum level. The lines are for this coverage, and include the field of the species in the other cells. In three PBEsol tests outside metals, a quarter of the coverage moved a line by 0.14 to 0.37 eV, or 14 to 27% of the species' change to the vacuum level. A line also depends on its structure: bonds 0.02 Å shorter moved one molecule's Hf 4f by 0.22 eV.", "substrate": {"about": "Its own lines are of a hole on one atom near the clean slab's middle, which is only 7 Å under its outermost atoms, moved by their initial-state shifts to the mean of that element's atoms there.", "binding_energy_eV": {"Si 2p3/2": {"r²SCAN": 107.84, "HSE06": 107.87, "PBEsol": 107.58}, "O 1s": {"r²SCAN": 537.27, "HSE06": 537.23, "PBEsol": 537.22}}, "electronic_permittivity_in_the_slab's_middle_in_r²SCAN": 2.2, "change_of_the_vacuum_level_from_the_clean_face's_in_r²SCAN_eV": 0.14}, "lines": [{"line": "O 1s", "atom": "O1", "which_is": "O in C2HF3O2, bonded to C, and to Si of the surface", "atoms_like_it_with_itself": 1, "bond_lengths_ang": {"C": [1.4], "surface Si": [1.66]}, "height_over_the_clean_face's_outermost_heavy_atom_ang": -1.1, "binding_energy_eV": {"r²SCAN": 537.13, "HSE06": 537.11, "PBEsol": 537.13}, "shifts": [{"from": "the substrate's own line", "eV": {"r²SCAN": -0.14, "HSE06": -0.12, "PBEsol": -0.1}, "initial-state_part_in_r²SCAN_eV": -0.09, "final-state_part_in_r²SCAN_eV": -0.05}, {"from": "free CF3COOH's O bonded to C", "eV": {"HSE06": -2.39, "PBEsol": -2.35}, "initial-state_part_in_r²SCAN_eV": -1.04, "final-state_part_in_r²SCAN_eV": -1.3}], "in_r²SCAN": {"bader_charge_without_and_with_the_hole_e": [-1.39, -0.79], "species'_gain_of_bader_electrons_with_the_hole": 0.32, "correction_for_the_hole's_images_already_included_eV": 2.22}}, {"line": "C 1s", "atom": "C2", "which_is": "C in C2HF3O2, bonded to 2 O and C, and to C of the surface", "atoms_like_it_with_itself": 1, "bond_lengths_ang": {"O": [1.4, 1.41], "C": [1.55], "surface C": [1.51]}, "height_over_the_clean_face's_outermost_heavy_atom_ang": -0.3, "binding_energy_eV": {"r²SCAN": 293.62, "HSE06": 293.76, "PBEsol": 293.53}, "shifts": [{"from": "free CF3COOH's C bonded to 2 O and C", "eV": {"r²SCAN": -2.78, "HSE06": -2.89, "PBEsol": -2.71}, "initial-state_part_in_r²SCAN_eV": -1.25, "final-state_part_in_r²SCAN_eV": -1.53}], "in_r²SCAN": {"bader_charge_without_and_with_the_hole_e": [1.13, 0.04], "species'_gain_of_bader_electrons_with_the_hole": 0.59, "correction_for_the_hole's_images_already_included_eV": 2.26}}, {"line": "F 1s", "atom": "F3", "which_is": "F in C2HF3O2, bonded to C", "atoms_like_it_with_itself": 3, "bond_lengths_ang": {"C": [1.34]}, "height_over_the_clean_face's_outermost_heavy_atom_ang": 0.8, "binding_energy_eV": {"r²SCAN": 693.03, "HSE06": 693.03, "PBEsol": 692.97}, "shifts": [{"from": "free CF3COOH's F bonded to C", "eV": {"r²SCAN": -1.54, "HSE06": -1.58, "PBEsol": -1.57}, "initial-state_part_in_r²SCAN_eV": -0.73, "final-state_part_in_r²SCAN_eV": -0.81}], "in_r²SCAN": {"bader_charge_without_and_with_the_hole_e": [-0.67, 0.07], "species'_gain_of_bader_electrons_with_the_hole": 0.13, "range_of_the_like_atoms'_initial-state_shifts_from_this_one_eV": [-0.02, 0.06], "correction_for_the_hole's_images_already_included_eV": 2.33}}, {"line": "O 1s", "atom": "O4", "which_is": "O in C2HF3O2, bonded to H and C", "atoms_like_it_with_itself": 1, "bond_lengths_ang": {"H": [0.97], "C": [1.41]}, "height_over_the_clean_face's_outermost_heavy_atom_ang": 0.8, "binding_energy_eV": {"r²SCAN": 538.42, "HSE06": 538.43, "PBEsol": 538.36}, "shifts": [{"from": "the substrate's own line", "eV": {"r²SCAN": 1.15, "HSE06": 1.2, "PBEsol": 1.14}, "initial-state_part_in_r²SCAN_eV": 0.58, "final-state_part_in_r²SCAN_eV": 0.57}, {"from": "free CF3COOH's O bonded to H and C", "eV": {"r²SCAN": -2.95, "HSE06": -2.95, "PBEsol": -2.96}, "initial-state_part_in_r²SCAN_eV": -1.93, "final-state_part_in_r²SCAN_eV": -1.02}], "in_r²SCAN": {"bader_charge_without_and_with_the_hole_e": [-1.21, -0.71], "species'_gain_of_bader_electrons_with_the_hole": 0.25, "correction_for_the_hole's_images_already_included_eV": 2.32}}, {"line": "C 1s", "atom": "C5", "which_is": "C in C2HF3O2, bonded to 3 F and C", "atoms_like_it_with_itself": 1, "bond_lengths_ang": {"F": [1.34, 1.34, 1.35], "C": [1.55]}, "height_over_the_clean_face's_outermost_heavy_atom_ang": 0.1, "binding_energy_eV": {"r²SCAN": 297.1, "HSE06": 297.34, "PBEsol": 296.89}, "shifts": [{"from": "free CF3COOH's C bonded to 3 F and C", "eV": {"r²SCAN": -2.03, "HSE06": -2.04, "PBEsol": -2.03}, "initial-state_part_in_r²SCAN_eV": -1.06, "final-state_part_in_r²SCAN_eV": -0.97}], "in_r²SCAN": {"bader_charge_without_and_with_the_hole_e": [1.82, 0.91], "species'_gain_of_bader_electrons_with_the_hole": 0.23, "correction_for_the_hole's_images_already_included_eV": 2.29}}, {"line": "Si 2p3/2", "atom": "Si6", "which_is": "surface Si bonded to O and 2 C, and to O of the species", "atoms_like_it_with_itself": 1, "bond_lengths_ang": {"O": [1.65], "C": [1.85, 1.85], "species O": [1.66]}, "height_over_the_clean_face's_outermost_heavy_atom_ang": -1.4, "binding_energy_eV": {"r²SCAN": 106.47, "HSE06": 106.5, "PBEsol": 106.35}, "shifts": [{"from": "the substrate's own line", "eV": {"r²SCAN": -1.37, "HSE06": -1.37, "PBEsol": -1.24}, "initial-state_part_in_r²SCAN_eV": -1.17, "final-state_part_in_r²SCAN_eV": -0.2}], "in_r²SCAN": {"bader_charge_without_and_with_the_hole_e": [3.0, 2.57], "correction_for_the_hole's_images_already_included_eV": 2.19}}, {"line": "C 1s", "atom": "C7", "which_is": "surface C bonded to 3 H, and to C of the species", "atoms_like_it_with_itself": 1, "bond_lengths_ang": {"H": [1.09, 1.09, 1.09], "species C": [1.51]}, "height_over_the_clean_face's_outermost_heavy_atom_ang": -1.2, "binding_energy_eV": {"r²SCAN": 289.63, "HSE06": 289.65, "PBEsol": 289.57}, "in_r²SCAN": {"bader_charge_without_and_with_the_hole_e": [0.0, -1.09], "correction_for_the_hole's_images_already_included_eV": 2.21}}], "agreement_of_the_functionals": {"shifts_whose_sign_they_agree_on": 7, "shifts_whose_sign_they_disagree_on": 0, "other_shifts_within_0.1_eV_of_zero_in_one_or_more": 1, "their_mean_span": "0.07 eV, or 4% of the shifts' mean size"}, "clean_face's_top_atoms'_binding_energies_in_r²SCAN_eV": ["C bonded to 3 H and Si, 0.0 Å deep: 289.00", "Si bonded to O and 3 C, 1.4 Å deep: 105.70", "O bonded to H and Si, 3.3 Å deep: 537.76", "Si bonded to 4 O, 4.9 Å deep: 107.86", "O bonded to 2 Si, 2.7 Å deep: 536.72", "C bonded to 3 H and Si, 0.8 Å deep: 288.84", "C bonded to 3 H and Si, 1.9 Å deep: 288.60", "Si bonded to 4 O, 4.3 Å deep: 107.73"], "structure": {"about": "In Å, with z along the outward normal. The atoms with lines are numbered, and the rest of the species and the slab's nearest atoms follow.", "cell_ang": [[12.857, 0.0, 0.0], [-2.052, 12.692, 0.0], [0.0, 0.0, 23.0]], "atoms": ["O1 0.00 0.00 0.00", "C2 0.76 0.93 0.72", "F3 2.88 0.91 1.82", "O4 0.09 1.38 1.87", "C5 2.01 0.13 1.17", "Si6 -1.62 0.05 -0.34", "C7 1.16 2.13 -0.11", "F 1.64 -0.86 2.02", "F 2.65 -0.43 0.14", "H -0.05 0.62 2.45", "H 1.90 2.73 0.42", "H 1.57 1.79 -1.05", "H 0.28 2.75 -0.29", "O -1.79 -0.89 -1.69", "C -2.16 1.77 -0.74", "C -2.58 -0.78 1.01", "H -3.20 1.76 -1.09", "H -2.14 -1.74 1.24", "H -3.61 -0.95 0.69", "H -1.56 2.20 -1.55", "H -2.09 2.43 0.12", "H -2.60 -0.17 1.92", "H -0.02 -2.53 0.77", "H 2.92 -3.02 0.89", "H 4.72 2.06 -0.03", "H -0.39 -2.67 -0.94", "Si -1.57 -0.49 -3.24", "H 3.39 2.58 -2.21", "H 2.01 -3.98 2.06", "C -0.22 -3.25 -0.03", "H -4.15 1.45 1.13", "O -0.22 0.39 -3.31", "O 3.64 1.66 -2.31", "C 2.49 -4.01 1.07"]}, "run_times": ["the ground state of a slab in VASP, in PBEsol and then r²SCAN and then HSE06, with its answer to a field (168 atoms): 2,127 s on 16 vCPUs (AMD EPYC).", "a core hole of a slab in VASP, in PBEsol and then r²SCAN and then HSE06, 7 runs (168 atoms): 819 to 1,507 s each on 16 vCPUs (AMD EPYC, Intel Xeon)."]}